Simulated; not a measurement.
{"formula": "InSbS4", "space_group": "Imma", "property": "relaxed structure and formation energy", "method": {"name": "r²SCAN", "program": "dft", "known_error": "On compounds other than oxides and halides in our tests, it missed measured formation enthalpies by 0.06 eV per atom and volumes by 1.6% on average. Its competing phases and elements may have used any of our builds. Put on one zero, their energies agreed within 0.13 meV per atom in nine of ten, but about one magnetic run in fifty ended in another state."}, "notes": ["A learned potential took the relaxation's first steps, and DFT finished it. No distortion of lower symmetry was looked for, except any that an order of spins or orbitals brings, so the crystal may be unstable against one.", "The values with spin–orbit coupling rest on a further run, with no atom moved. All the others leave it out.", "The hull is built from a list of measured and predicted phases of these elements, in the same method. Most of those were relaxed by a learned potential and then loosely by DFT, which in a few left the potential's cell as it was.", "A label such as S1 counts that element's sites, in the structure's order."], "caution": "Some of these results are doubtful; see the notes after them.", "structure": {"cell": {"a": 7.284, "b": 7.559, "c": 10.475}, "sites": [["In", "4a", 0, 0, 0], ["Sb", "4c", 0.25, 0.25, 0.25], ["S", "8h", 0, 0.0116, 0.2543], ["S", "8i", 0.249, 0.25, 0.0126]], "relaxed_in": "r²SCAN", "before_relaxation": {"source": "a calculated one from the Alexandria database", "space_group": "Imma", "cell": {"a": 7.323, "b": 7.645, "c": 10.591}, "sites": [["In", "4a", 0, 0, 0], ["Sb", "4c", 0.25, 0.25, 0.25], ["S", "8h", 0, 0.0123, 0.2541], ["S", "8i", 0.249, 0.25, 0.013]]}}, "values": {"formation_energy_eV_per_atom": -0.38, "energy_above_hull_meV_per_atom": 73, "cohesive_energy_eV_per_atom": 3.17, "band_gap_eV": 0.29, "gap_is_direct": false, "least_direct_gap_eV": 0.36, "density_g_per_cm3": 4.2, "volume_Å3_per_atom": 24.03, "magnetic_order": "none", "formation_energy_with_spin_orbit_eV_per_atom": -0.375, "band_gap_with_spin_orbit_eV": 0.3, "least_direct_gap_with_spin_orbit_eV": 0.36, "dimensions_of_bonding": 3, "is_polar": false, "nearest_neighbours_Å": {"Sb–S": 2.49, "In–S": 2.62}, "neighbours": {"In": "6 S (4 at 2.62 and 2 at 2.67 Å) [InS₆ octahedron, angles 86 to 94°]", "Sb": "6 S (2 at 2.49 and 4 at 2.56 Å) [SbS₆ octahedron]", "S1": "2 Sb at 2.56 Å and 1 In at 2.67 Å", "S2": "1 Sb at 2.49 Å and 2 In at 2.62 Å"}, "shortest_distances_of_other_pairs_Å": {"Sb–Sb": 3.64, "In–Sb": 3.71, "In–In": 3.78}, "lowest_mixture_of_other_formulas": [{"formula": "InSbS3", "space_group": "Pnma", "share_of_atoms": 0.833, "formation_energy_eV_per_atom": -0.543, "structure_is_from": "the Materials Project"}, {"formula": "S", "share_of_atoms": 0.167}], "energy_above_that_mixture_meV_per_atom": 73}, "notes_on_the_results": {"notes": ["With a gap as narrow as this crystal's, r²SCAN can put the wrong valley lowest, as it does in Ge.", "Through its 6 S, In shares edges with 2 In and 4 Sb. Through its 6 S, Sb shares edges with 4 In and 2 Sb.", "The formation energy is relative to tetragonal In, rhombohedral Sb and orthorhombic S₈.", "Another structure of this formula, one built by analogy with a form of InPS₄, in space group I-4, lies 41 meV per atom above the crystal.", "No moments survive from a start with parallel spins.", "The band gap is indirect, from the zone-boundary point k = (0, 0, 1) to Γ. The least direct gap lies at Γ. Here k is in the reciprocal axes of the conventional cell.", "Spin–orbit coupling changes the gap by at most a third, and on average narrows the direct gaps by under a third of the least one, so the bands are taken not to be inverted by it.", "In r²SCAN, a gap as narrow as this crystal's is often half the real one, or less."]}, "run_times": {"relaxation_and_ground_state": ["The learned potential PET-MAD, first guess at the structure, which DFT may not use (12 atoms): 12 s on 4 vCPUs (AMD EPYC).", "r²SCAN single point, 5 runs (12 atoms): from 7 s (48 k-points, light settings) to 13 s (5×5×5 k-mesh) on 4 vCPUs (AMD EPYC), summing to 54 s.", "r²SCAN relaxation (12 atoms, 72 k-points, 5 steps): 15 s on 16 vCPUs (AMD EPYC).", "r²SCAN single point with band energies (12 atoms, 72 k-points, bands at 92 k-points): 10 s on 16 vCPUs (AMD EPYC).", "r²SCAN single point with band energies (12 atoms, 72 k-points, bands at 8 k-points): 10 s on 4 vCPUs (AMD EPYC).", "r²SCAN+SOC single point with band energies, 2 runs (12 atoms, 48 k-points): 9 s (bands at 11 k-points) and 12 s (with a search for the band edges over many further k-points) on 16 vCPUs (AMD EPYC).", "Together these used 17 vCPU-minutes."]}}